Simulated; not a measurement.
{"formula": "AgPtPuO6", "space_group": "P-31c", "property": "effective masses", "method": {"name": "r²SCAN without spin–orbit coupling or phonons, as the bare bands' conductivity masses, averaged over each edge's carriers at 300 K", "program": "The DFT code and BoltzTraP2 26.3.1", "known_error": "We have no test on magnets or on bands as narrow as its electrons', whose masses depend strongly on the functional, and whose real carriers often hop as small polarons."}, "notes": ["A carrier's mass is the harmonic mean over directions.", "The distance to the next band is the least at one k-point, among the states within 0.1 eV of the edge.", "The masses are averaged over magnetic domains.", "The moments are held in their order, which a real crystal may have lost at 300 K. Another order, even of nearly the same energy, can halve or double a heavy mass.", "In reality an actinide's 5f bands are much changed by spin–orbit coupling and by correlation, which are left out, so the figures for any edge that is made of them are only a rough guide.", "The remaining notes are on the crystal's structure and ground state.", "A partly filled 5f shell has several states in r²SCAN, and a calculation can end in one that is up to 0.1 eV per atom above the lowest, with another gap and another ranking of the magnetic orders.", "r²SCAN puts the filled 5f levels of plutonium too high and the empty ones too low, so the real gap may be much wider than r²SCAN's, as it was by 1.5 to 2 eV in our tests of three dioxides.", "The ground state's band edges weren't searched for again with spin–orbit coupling, so its gap with that may be too wide. The ground state's two gaps alone don't show whether spin–orbit coupling has inverted the bands.", "r²SCAN can choose the wrong magnetic order, or give one to a crystal that really has none."], "caution": "Some of these results are doubtful; see the notes after them.", "structure": {"cell": {"a": 5.261, "c": 10.129}, "sites": [["Ag", "2b", 0, 0, 0], ["Pt", "2c", "1/3", "2/3", 0.25], ["Pu", "2d", "2/3", "1/3", 0.25], ["O", "12i", 0.0036, 0.3554, 0.1415]], "relaxed_in": "r²SCAN", "starting_structure": "a calculated one from the Alexandria database"}, "values": {"electron_mass_mₑ": 8.7, "electron_masses_by_direction_mₑ": {"in the ab plane": 6.8, "along c": 21}, "electron_density_of_states_mass_mₑ": 8.9, "effective_density_of_conduction_states_at_300_K_per_cm3": 6.7e+20, "distance_to_the_next_conduction_band_of_its_spin_eV": 0.0, "hole_mass_mₑ": 1.7, "hole_masses_by_direction_mₑ": {"in the ab plane": 2.1, "along c": 1.2}, "hole_density_of_states_mass_mₑ": 2.4, "effective_density_of_valence_states_at_300_K_per_cm3": 9.6e+19, "distance_to_the_next_valence_band_of_its_spin_eV": 0.0}, "ground_state": {"method": "r²SCAN", "program": "dft", "energy_above_hull_meV_per_atom": 120, "magnetic_order": "antiferromagnetic"}, "notes_on_the_results": {"notes": ["Spin–orbit coupling, which is left out, takes much of r²SCAN's gap, so the real masses may be far from these, and even several times lighter.", "The gap of these bands, 0.17 eV, is well under HSE06's, 0.98, so their edges may be other states than the real ones, or have other shapes.", "The magnetic cell is twice as large as the crystal's primitive cell. That folds the bands, so the next band can be the same one, brought from another wavevector.", "The remaining notes are on the crystal's structure and ground state.", "The ground state's moments on plutonium are the spins alone, without the orbital moments that spin–orbit coupling brings. The real moments on plutonium, and their order, may be quite different, or they may vanish."]}, "run_times": {"this_property": ["r²SCAN single point with band energies, 8 runs (36 atoms, 96 k-points, spin-polarised): from 2.5 min (bands at 36 k-points) to 6.8 min (bands at 262 k-points) on 16 vCPUs (Intel Xeon), summing to 38 min.", "BoltzTraP2, band interpolation and Boltzmann transport (36 atoms, 30 bands, 527 irreducible k-points): 19 s on 4 vCPUs (AMD EPYC).", "Together these used 10 vCPU-hours."]}}